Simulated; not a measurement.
{"reaction": "Si(tBu)F3 → SiF3 + tBu", "what": "Loss of tBu from (tert-butyl)trifluorosilane as a radical, in the gas", "ligands": {"tBu": "tert-butyl"}, "about": "Each species is calculated as one uncharged molecule in vacuum, in its lowest form found, whatever its form in a real solid, liquid or vapour. Molecules are chosen to fill series, and some have never been made.", "series": ["Loss of X from SiF3X as a radical, in the gas", "Loss of tBu from Si(tBu)Z3 as a radical, in the gas"], "method": {"program": "The DFT code, in Gaussian basis sets, with all electrons and scalar relativity (X2C).", "structures": "Shapes, conformers and spins were searched with the learned potential OrbMol-v2. The lowest few of each spin were then relaxed in PBE0-D3(BJ), which also gave the harmonic vibrations. That used x2c-TZVPPall on C and H, and the energies' basis on other atoms.", "energies": "Single points on those structures, each with a search for lower electronic states, in x2c-TZVPPall (quadruple zeta from K on) with added diffuse functions, and with no counterpoise correction. Open shells are unrestricted, and so is a singlet where that lowers it. Each species has the spin that is lowest in ωB97M-V, which is the main method. ωB97M(2) is a double hybrid.", "CCSD(T)": "On restricted Hartree–Fock orbitals, in x2c-TZVPPall, plus MP2's change on going to x2c-QZVPPall with added diffuse functions. Hf to Hg instead have cc-pwCVTZ-PP and cc-pwCVQZ-PP, with core potentials. The valence is correlated, with any shells just under it, and the rest is frozen. It isn't extrapolated to a complete basis.", "thermal_terms": "An ideal gas at 1 bar, of rigid rotors with PBE0-D3(BJ)'s unscaled harmonic vibrations. The entropy of modes under about 100 cm⁻¹ is damped by Grimme's formula. Only one conformer counts, so entropies and free energies of floppy molecules are rough. All the methods share these terms, and the spin–orbit shift.", "charges_and_bond_orders": "Intrinsic charges and spin populations come from the DFT code's own form of intrinsic atomic orbitals, and bond orders are Wiberg–Mayer indices in similar orbitals.", "spin_orbit_coupling": "Only degenerate radicals' first-order lowering is counted, from their PBE0 orbitals, or for a free atom from the DFT code's built-in PBE atom."}, "check_against_measurements": "On 36 measured main-group bond enthalpies (nearly all to H, halogens or alkyls, and none of them to Ga or In), ωB97M-V is off by a mean of 10 kJ/mol (3.1%), and passes the marks that were set beforehand. Its changes between like molecules are 18% off, and 40 of the 40 clear ones have the right sign. The other methods' mean errors are PBE0-D3(BJ) 4.7% on 39, r²SCAN-D4 5.4% on 39, ωB97M(2) 3.3%, CCSD(T) 3.3% on 38. Cases that the two ωB97M functionals were probably fitted to don't count for those.", "check_of_the_search": "Of 139 random reactions that were searched again, with 2.5 times the effort and other random starts, 0 of 263 species and 2 of 32 saddles came out over 4 kJ/mol lower. The largest fall in a barrier was 41 kJ/mol (13%). The reaction enthalpies moved by a mean of 0.1 kJ/mol (0.04%). That leaves out 1 whose repeat hadn't ended.", "products_less_reactants": {"enthalpy_at_298_K_kJ_per_mol": {"ωB97M-V": 389.5, "PBE0-D3(BJ)": 360.2, "r²SCAN-D4": 344.7, "ωB97M(2)": 388.5, "CCSD(T)": 387.1}, "agreement": "The 5 values agree on its sign. They span 45 kJ/mol, or 11% of ωB97M-V's.", "its_parts_kJ_per_mol": {"ωB97M-V electronic energy": 402.5, "spin–orbit shift": 0.0, "PBE0-D3(BJ) zero-point energy": -16.4, "heating to 298 K": 3.3}, "PBE0-D3(BJ)_entropy_at_298_K_J_per_mol_K": 203, "ωB97M-V_Gibbs_energy_at_1_bar_kJ_per_mol": {"298 K": 329, "500 K": 287, "700 K": 247}, "D3(BJ)_dispersion's_part_of_PBE0's_value_kJ_per_mol": 14.1}, "the_broken_bond_in_PBE0-D3(BJ)": {"ligand": "tBu", "distances_Å": {"Si–C": 1.85}, "bond_order": 0.81, "relaxed_force_constant_N_per_m": 300, "ligand's_intrinsic_charge_e": -0.26, "ligand's_Bader_charge_e": -0.64, "electronic_energy_to_part_the_unrelaxed_fragments_kJ_per_mol": 409, "their_relaxation_afterwards_kJ_per_mol": {"the rest": -1, "the ligand": -36}}, "ceilings_on_the_rate": {"method": "A rough ceiling, as no path was searched: the equilibrium constant, times the rate at which the two products would rejoin if every collision of hard spheres 5 Å across did so, and at most kT/h. A barrier to rejoining, a change of spin or the need to line up makes the real rate lower, perhaps by powers of ten. It's the forward rate alone, in the high-pressure limit, so a small molecule at a reactor's pressure can be far slower, and a surface far faster. The rates aren't checked against measurements, and an error of 10 kJ/mol changes one 8-fold at 300 °C. The methods share their entropies, whose error can be tenfold too, and isn't in the spread.", "200 °C": {"log10_of_the_rate_per_s": {"ωB97M-V": -22.5, "PBE0-D3(BJ)": -19.3, "r²SCAN-D4": -17.6, "ωB97M(2)": -22.4, "CCSD(T)": -22.3}, "spread_across_methods_in_powers_of_ten": 4.9, "in_ωB97M-V": {"set_by": "the products' parting", "ΔH_kJ_per_mol": 388, "log10_of_the_prefactor_of_exp(−ΔH/RT)_per_s": 20.3}}, "300 °C": {"log10_of_the_rate_per_s": {"ωB97M-V": -15.1, "PBE0-D3(BJ)": -12.4, "r²SCAN-D4": -11.0, "ωB97M(2)": -15.0, "CCSD(T)": -14.8}, "spread_across_methods_in_powers_of_ten": 4.1, "in_ωB97M-V": {"set_by": "the products' parting", "ΔH_kJ_per_mol": 387, "log10_of_the_prefactor_of_exp(−ΔH/RT)_per_s": 20.2}}, "400 °C": {"log10_of_the_rate_per_s": {"ωB97M-V": -9.8, "PBE0-D3(BJ)": -7.6, "r²SCAN-D4": -6.4, "ωB97M(2)": -9.8, "CCSD(T)": -9.6}, "spread_across_methods_in_powers_of_ten": 3.5, "in_ωB97M-V": {"set_by": "the products' parting", "ΔH_kJ_per_mol": 386, "log10_of_the_prefactor_of_exp(−ΔH/RT)_per_s": 20.1}}}, "species": [{"species": "Si(tBu)F3", "name": "(tert-butyl)trifluorosilane", "formula": "C4H9F3Si", "spin": "singlet", "starts_relaxed": {"by the learned potential": 16, "by DFT, until clearly higher": 1}, "in_PBE0-D3(BJ)": {"bonds_to_the_centre": [{"ligand": "tBu", "count": 1, "distances_Å": {"Si–C": 1.85}, "bond_order": 0.81, "relaxed_force_constant_N_per_m": 300, "ligand's_intrinsic_charge_e": -0.26}, {"ligand": "F", "count": 3, "distances_Å": {"Si–F": 1.582}, "bond_order": 0.68, "relaxed_force_constant_N_per_m": 557, "ligand's_intrinsic_charge_e": -0.55}], "angles_degrees": {"C–Si–F": [112], "F–Si–F": [107]}, "centre's_charge_e": {"intrinsic": 1.91, "Bader": 3.19}, "dipole_moment_D": 2.61, "highest_filled_level_eV": -8.75, "orbital_gap_eV": 8.47, "zero_point_energy_kJ_per_mol": 344.5, "entropy_at_298_K_J_per_mol_K": 393, "strongest_harmonic_infrared_bands_[cm⁻¹,km/mol]": [[419, 59], [883, 186], [958, 346], [3033, 65], [3105, 52]], "atoms_Å": "Si 0.000 0.000 0.000; C 1.969 -1.093 1.593; C 1.518 0.255 1.026; C 1.192 1.220 2.169; C 2.622 0.846 0.145; H 2.868 -0.949 2.202; H 2.215 -1.806 0.803; H 1.206 -1.542 2.232; H 0.870 2.195 1.799; H 2.086 1.375 2.780; H 0.409 0.827 2.821; H 3.524 0.999 0.746; H 2.335 1.812 -0.275; H 2.884 0.181 -0.681; F -1.190 -0.610 0.845; F -0.528 1.354 -0.623; F 0.260 -0.989 -1.207"}}, {"species": "SiF3", "name": "silicon trifluoride", "formula": "F3Si", "spin": "doublet", "⟨S²⟩_in_ωB97M-V": 0.751, "starts_relaxed": {"by the learned potential": 16, "by DFT, until clearly higher": 3}, "in_PBE0-D3(BJ)": {"bonds_to_the_centre": [{"ligand": "F", "count": 3, "distances_Å": {"Si–F": 1.581}, "bond_order": 0.73, "relaxed_force_constant_N_per_m": 555, "ligand's_intrinsic_charge_e": -0.54}], "angles_degrees": {"F–Si–F": [108]}, "centre's_charge_e": {"intrinsic": 1.63, "Bader": 2.55}, "centre's_intrinsic_spin_population": 0.83, "dipole_moment_D": 1.11, "highest_filled_level_eV": -7.92, "orbital_gap_eV": 4.48, "zero_point_energy_kJ_per_mol": 22.1, "entropy_at_298_K_J_per_mol_K": 283, "strongest_harmonic_infrared_bands_[cm⁻¹,km/mol]": [[282, 20], [399, 58], [826, 75], [954, 371]], "atoms_Å": "Si 0.000 0.000 0.000; F -1.015 0.765 0.940; F -0.079 0.652 -1.438; F 1.459 0.234 0.562"}}, {"species": "tBu", "name": "tert-butyl radical", "formula": "C4H9", "smiles": "C[C](C)C", "spin": "doublet", "⟨S²⟩_in_ωB97M-V": 0.754}], "run_times": ["search over shapes, conformers and spins, with the learned potential OrbMol-v2, 3 runs (4 to 17 atoms): 9 to 37 s each on 4 vCPUs (AMD EPYC).", "PBE0-D3(BJ) relaxations and vibrations, in the DFT code (17 atoms): 74 s on 8 vCPUs (AMD EPYC).", "single points in four functionals, with PBE0's charges and bond orders, in the DFT code (17 atoms): 71 s on 8 vCPUs (AMD EPYC).", "PBE0-D3(BJ) relaxations and vibrations, in the DFT code, 2 runs (4 to 13 atoms): 34 to 42 s each on 4 vCPUs (AMD EPYC).", "single points in four functionals, with PBE0's charges and bond orders, in the DFT code, 2 runs (4 to 13 atoms): 13 to 39 s each on 4 vCPUs (AMD EPYC).", "CCSD(T) in a triple-zeta basis, and MP2 in a quadruple-zeta one, in the DFT code (17 atoms): 238 s on 16 vCPUs (AMD EPYC).", "CCSD(T) in a triple-zeta basis, and MP2 in a quadruple-zeta one, in the DFT code (4 atoms): 16 s on 4 vCPUs (AMD EPYC).", "CCSD(T) in a triple-zeta basis, and MP2 in a quadruple-zeta one, in the DFT code (13 atoms): 83 s on 8 vCPUs (AMD EPYC).", "PBE0-D3(BJ) single points of the two unrelaxed fragments, in the DFT code (4 atoms): 7 s on 4 vCPUs (AMD EPYC)."]}